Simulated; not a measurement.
{"formula": "La2O2S", "space_group": "P-3m1", "property": "an insulator's band gap by Slater's half-occupation idea, a semilocal stand-in for GW", "method": {"name": "the DFT-1/2 method, starting from the crystal as relaxed in r²SCAN", "program": "VASP 6.6.1; Quantum ESPRESSO 7.5 for the free atoms' tabulated potentials", "run_in": "PBEsol-1/2", "in_general": "Ferreira, Marques and Teles's method (2008) adds to PBEsol the change in an atom's potential on losing half an electron, cut off to give the widest gap. It is self-consistent, without spin–orbit coupling. Quantum ESPRESSO's atomic code gives that change in the potential, and VASP the levels. Our own scripts trim the change, add it to the PAW data, choose the shells and radii, and find the band edges.", "caveats": ["Its base functional and its rule for d shells were kept here partly because the alternatives overshot measured gaps further, and this crystal may have been among those compared."]}, "values": {"band_gap_in_PBEsol-1/2_in_eV": 4.69, "excess_of_the_least_direct_gap_over_the_band_gap_in_PBEsol-1/2_in_eV": 0.24}, "structure": {"cell": {"a": 4.059, "c": 6.963}, "sites": [["La", "2d", "1/3", "2/3", 0.2807], ["O", "2d", "1/3", "2/3", 0.6277], ["S", "1a", 0, 0, 0]], "relaxed_in": "r²SCAN", "starting_structure": "a measured one from the Crystallography Open Database"}, "notes_on_the_results": {"notes": ["Band gap in PBEsol-1/2, by VASP, on the structure that r²SCAN gave: 4.69 eV, indirect, from A to M. The least direct gap is 4.93 eV, at Γ.", "In plain PBEsol, the valence top's projection on the atoms' orbitals is 75% S p and 14% O p. O 2p came to hold a quarter of it once another shell had been corrected. Half an electron was taken from each of S 3p and O 2p.", "The radii were scanned on a coarser k-mesh, where plain PBEsol gives a gap of 2.92 eV. With S 3p's potential cut off at 1.79, 2.09 and 2.45 Å, the gap is 4.50, 4.69 and 4.48 eV, against 3.13 without it, so 2.09 Å was taken. With O 2p's potential cut off at 1.20, 1.40 and 1.64 Å, the gap is 4.65, 4.69 and 4.65 eV, against 3.57 without it, so 1.40 Å was taken.", "With the correction, the projection is 78% S p and 14% O p at the valence top, and 44% La f, 38% La d and 10% O p at the conduction bottom.", "Band gap in r²SCAN itself, by our DFT code in the ground state: 3.38 eV, indirect, from A to K."]}, "run_times": {"this_calculation": ["VASP, PBEsol-1/2 ground state and band-edge search, with the coarser runs that choose the correction (5 atoms, 144 k-points): 2.2 min on 16 vCPUs (AMD EPYC)."]}}